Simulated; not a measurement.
{"formula": "Cd2Fe3O8", "space_group": "C2", "property": "magnetocrystalline anisotropy and orbital moments", "method": {"name": "r²SCAN with spin–orbit coupling, in the projected form, by second variation, without the spins' canting", "program": "dft", "known_error": "Our tests hardly cover such a crystal, and so don't give its error. r²SCAN has no unique form for spins that can tilt. On 60 random magnets with small cells, in the DFT code but with older PAW data and coarser k-meshes, the spin–orbit part in its multicollinear form, which we trust less, differed from the projected form's by a median of 21%, and had the other sign for 6."}, "notes": ["These values belong to the calculated collinear order, which may well not be the real one, and another order would have others.", "In the calculated order, spins are opposed in all of the Fe1–Fe2 pairs at 2.83 Å and in none of the Fe2–Fe3 pairs at 2.93 Å. An element's sites are numbered as they come in the structure. The real crystal's pattern can be another.", "None of the insulators with first-row d³ or high-spin d⁵ ions that we set against measurement had a measured anisotropy over 0.3 meV per magnetic atom. Where the calculated one was larger, PBE and r²SCAN have differed by as much as a factor of two or three.", "The remaining notes are on the crystal's structure and ground state.", "In our tests on oxides, the gap in r²SCAN with a U missed measured ones by 0.5 eV on average, and was about as often too wide as too narrow.", "r²SCAN+U can choose the wrong magnetic order, or give one to a crystal that really has none.", "With a U, an order of the d orbitals can distort a crystal far more than it really does."], "caution": "Some of these results are doubtful; see the notes after them.", "structure": {"cell": {"a": 10.69, "b": 5.983, "c": 4.976, "beta": 108.67}, "sites": [["Cd", "4c", 0.2209, 0, 0.6589], ["Fe", "2a", 0, 0.2359, 0], ["Fe", "2a", 0, 0.7628, 0], ["Fe", "2b", 0, 0.5042, 0.5], ["O", "4c", 0.0965, 0.5153, 0.8928], ["O", "4c", 0.1043, 0.2868, 0.4072], ["O", "4c", 0.1078, 0.7144, 0.4098], ["O", "4c", 0.1103, 0.9851, 0.9644]], "relaxed_in": "r²SCAN+U (U = 2.5 eV on Fe)", "starting_structure": "a guess, made by putting other elements into another crystal's structure, and relaxing or resizing it with learned potentials"}, "values": {"anisotropy_constant_MJ_per_m3": 1.2, "anisotropy_energy_meV_per_magnetic_atom": 0.38, "easy_axis": "[104]", "hard_axis": "[1 0 −0.55]", "direction_is_clear_of_the_known_error": null, "spin_magnetisation_T": 0.15, "orbital_moments_μB": {"spins along [104]": {"Fe3": 0.01, "Fe2": 0.001, "Fe1": 0.016, "O1": -0.001, "O3": 0.003, "O2": -0.003}, "spins along b": {"Fe3": 0.011, "Fe2": 0.016, "Fe1": 0.017, "O1": -0.003, "O3": 0.002, "O2": 0.0}}}, "ground_state": {"method": "r²SCAN+U", "program": "dft", "energy_above_hull_meV_per_atom": 86, "magnetic_order": "ferrimagnetic", "kind_of_order_is_decided_in_this_method": false}, "notes_on_the_results": {"notes": ["These values may be far off, even in sign, since it is an insulator whose Fe has 4 of one spin's d orbitals, and none of the other's, over 80% full.", "Spin–orbit coupling is added to the collinear state by second variation. In r²SCAN the spin moments within atomic spheres are Fe3 2.39, Fe2 3.02, Fe1 −3.71, O1 −0.03, O4 −0.06, O3 0.15, O2 −0.05 μB. This calculation leaves out the U, so its moments and gap differ from the ground state's. Without spin–orbit coupling, and on a rough k-mesh, the gap is about 0.3 eV.", "The easiest direction comes out as [104]. Spins along b cost 0.378 meV per magnetic atom more, and along [1 0 −0.55], the hardest, 0.431. The barrier between the first two is K = 1.20 MJ/m³, to within about 0.01 from the k-points and their smearing.", "In meV per magnetic atom, the energy along b less that along [104] is made of +0.320 from spin–orbit coupling in second variation and +0.057 from the dipolar fields between the atoms (without a sample's shape). Half the change in each element's spin–orbit energy is Cd −0.004, Fe +0.338, O −0.008. That splits what two elements cause together equally between them, and would add up to the first part if second order were exact.", "Orbital moments are means over a site's atoms, projected on orthogonalised (Löwdin) atomic orbitals, in second variation, and positive where parallel to the atom's spin.", "The anisotropy field 2|K|/M would be 19.6 T and the hardness 7.96, but no field, magnetic hardness or energy product is given as a value where μ₀M is under 0.2 T.", "The dipolar part is summed over the spin density of the run without spin–orbit coupling. It leaves out each atom's field on itself, taking an atom to be all the points that lie nearest to it. With touching spheres as the atoms, it would be +0.062 meV per magnetic atom, in place of +0.057.", "In its projected form, r²SCAN sees the spin density only along the direction that is being tested, so a tilt of the spins away from that direction has no exchange field. Symmetry lets the spins cant when they lie along some of these directions. The projected form leaves out the energy of that canting, which can exceed the whole anisotropy, and reverse its sign. Second variation in the multicollinear form, which includes canting but can also give an ion a false anisotropy, above all one of spin ½, would make the whole energy along b less that along [104] +0.73 meV per magnetic atom, in place of +0.38.", "The finest k-mesh has 1,080 points, with a smearing of 0.05 eV. The directions are compared by their free energies at that smearing. The PAW data and the cutoff, of 594 eV, are the defaults of the DFT code.", "The anisotropy is for 0 K, and includes the dipolar energy. We haven't tested the orbital moments against measurements. The anisotropy belongs to the distorted crystal, and can be quite different in space group C2/m, with which the relaxation began.", "The remaining notes are on the crystal's structure and ground state.", "The crystal's relaxation began in space group C2/m with 13 atoms in the primitive cell, and didn't keep that symmetry.", "The magnetic order is undecided, since most of the net moment is that of Fe spins, alone or in chains or layers, on which the other spins' couplings largely cancel, and no order was obtained that differs only in that these alternate.", "Against the structure on which the magnetic orders were first compared, the lowest one's relaxation shifts atoms by up to 0.09 Å."]}, "run_times": {"this_property": ["r²SCAN single point (13 atoms, 135 k-points, spin-polarised): 78 s on 4 vCPUs (Intel Xeon).", "NumPy and SciPy, dipolar sum over the spin density: 17 s on 4 vCPUs (Intel Xeon).", "r²SCAN single point with force-theorem magnetic anisotropy, continued from the converged state, 2 runs (13 atoms, 135 k-points, 1,080-point k-mesh for the non-self-consistent bands, spin-polarised): 14 to 16 min each on 4 vCPUs (Intel Xeon).", "Together these used 2.1 vCPU-hours."]}}